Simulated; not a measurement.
{"material": "amorphous Ti₆₅Si₂₆Mo₉", "family": "amorphous metals", "design": {"base": "Ti", "second": "Mo", "second_percent": 9, "third": "Si", "third_percent": 26, "fourth": null, "fourth_percent": 0}, "nominal_atomic_percent": {"Mo": 9.0, "Si": 26.0, "Ti": 65.0}, "method": "The learned potential PET-MAD-S 1.6 cooled 6 melts of about 100 atoms (starting temperature 2100 to 2400 K) at 23 to 26 K/ps, with its pressure corrected to DFT's, to 45% of their starting temperature, and then to 300 K in a few ps. r²SCAN then relaxed each glass's atoms and volume at 0 K. So fast a quench leaves more disorder than a real glass has, and the composition may really crystallise or unmix. VASP then calculated the cells in r²SCAN at one k-point, without spin. A cell counts as relaxed if no force is over 0.15 eV/Å. For the moduli, our DFT code relaxed the atoms of each cell further, to a tolerance of 0.01 eV/Å, in r²SCAN at one k-point, at VASP's volume and with spin treated as in VASP. In the cells that gave moduli, no atom moved by more than 0.04 Å. Our DFT code then relaxed the atoms again under each of six strains, at ±1%. A cell gives no moduli if an atom then moves by over 0.15 Å. The cells that stay elastic may be stiffer than the others. A standard error from two or three cells can be far too small. One k-point is coarse for a metal, so a finer mesh could move the moduli either way. The moduli are Voigt's averages, an upper bound. Neighbours are counted within the mean of their solid-angle shells, and their means are over the atoms. The mean bond length averages each kind of bond's median. In the list of neighbours alone, the pairs of Ti with any metal are instead counted up to the first minimum in each pair's radial distribution function, pooled over our metallic glasses: 3.80 Å for Mo–Ti and 3.84 Å for Ti–Ti. Those minima are broad, and cutoffs that were 0.1 Å shorter would lower the count around Ti by 2%. The longest of those pairs needn't touch. The solid-angle shells leave out a large atom's furthest neighbours, so the mean coordination number is under this list's average of 13.1, and the mean bond length is shorter than it would be over this list's pairs. Counts up to those minima weren't in the check against measurements. The formation energy is from the elements' crystals and molecules, whose runs had their own cutoff and k-meshes, with no correction.", "check_against_measurements": {"summary": "Against measurements on amorphous metals, this method's mean error, and its root-mean-square error in a change, were: density 3% high and 9% (31 cases); Young's modulus 9% low and 17% (58 cases, and 2 with no value). Over amorphous materials of all sorts, they were 1% high and 2% for 50 bond lengths, and 1% high and 13% for 53 coordination numbers. No formation energy or thermal conductivity was compared. Magnetisations were compared almost only for alloys rich in Fe, Co and Ni. The spins start parallel, so a dilute alloy can keep a moment here and really be no ferromagnet, as Co₄₅Y₅₅ did, with 0.12 T. Moduli for which DFT relaxed the atoms under strain, as here, weren't compared with measurements. In those that were, a learned potential proposed how the atoms shift, which relaxes them less fully, and so gives stiffer values. So this record's method is probably further below measured moduli, on average, than that comparison shows.", "properties": {"density": {"bar": "missed, with an error in a change of 9%, against a bar of 5.5% and 80% for predicting no change", "least_change_taken_as_resolved": "10%"}, "Young's modulus": {"bar": "unchecked", "least_change_taken_as_resolved": "22%"}}}, "caution": "Some of these results are doubtful; see the notes after them.", "density_g_per_cm3": {"mean": 4.896, "standard_error": 0.004, "cells": 6}, "youngs_modulus_gpa": {"mean": 129.572, "standard_error": 6.099, "cells": 3}, "mean_coordination": {"mean": 12.0, "standard_error": 0.059, "cells": 6}, "mean_bond_length_angstrom": {"mean": 2.83, "standard_error": 0.004, "cells": 6}, "formation_energy_ev_per_atom": {"mean": -0.363, "standard_error": 0.004, "cells": 6}, "reuss_lower_bound_on_youngs_modulus_gpa": 121.386, "neighbours": {"Mo": {"Mo": {"number": 0.778, "median_distance_angstrom": 2.983}, "Si": {"number": 2.926, "median_distance_angstrom": 2.607}, "Ti": {"number": 9.889, "median_distance_angstrom": 2.952}}, "Si": {"Mo": {"number": 1.013, "median_distance_angstrom": 2.607}, "Si": {"number": 0.756, "median_distance_angstrom": 2.72}, "Ti": {"number": 8.276, "median_distance_angstrom": 2.645}}, "Ti": {"Mo": {"number": 1.369, "median_distance_angstrom": 2.952}, "Si": {"number": 3.31, "median_distance_angstrom": 2.645}, "Ti": {"number": 9.61, "median_distance_angstrom": 3.036}}}, "notes_on_the_results": {"remarks": ["Cell 2 gave no elastic constants. An atom moved by over 0.15 Å under a strain of 1%, which doesn't count as elastic.", "Cell 3 gave no elastic constants. An atom moved by over 0.15 Å under a strain of 1%, which doesn't count as elastic.", "Cell 4 gave no elastic constants. They came out unstable.", "For Si–Si, over half of the pairs counted lie more than 0.4 Å beyond the sum of their covalent radii, so the figures may take in near contacts as well as bonds."]}, "run_times": ["tight r²SCAN relaxation in our DFT code, 6 runs (100 atoms): 21 to 205 s each on 16 vCPUs (AMD EPYC, Intel Xeon).", "r²SCAN relaxations in our DFT code at a strain of each sign, 27 runs (100 atoms): 57 to 128 s each on 16 vCPUs (AMD EPYC, Intel Xeon)."]}